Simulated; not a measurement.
{"formula": "Sr9In3O2", "space_group": "P-3m1", "property": "surface energy and work function", "of": {"face": "(0 0 0 1)", "termination": "In, with 3 Sr at 0.12 Å beneath it as cut"}, "method": {"name": "r²SCAN on a slab", "program": "dft", "known_error": "In our r²SCAN tests on four faces of Fe and Ni, work functions were 0.25 to 1.0 eV too low, and Fe's mean surface energy matched measurement; other magnets' are untested."}, "notes": ["The slab was started in the crystal's magnetic order, and no other was tried at the face.", "The surface stress is rough: in our test on one face of a metal, it went from 0.8 to 1.9 N/m with the mesh and the thickness.", "The cut breaks 12.4 Sr–In (3.75 Å) bonds per nm², for the two new faces together.", "The slab is bare and stoichiometric. A learned potential (PET-OMat) chose its cut and starting positions, from which r²SCAN relaxed it, with its middle held. A reconstruction may have been missed, and no other thickness was tried.", "The remaining notes are on the crystal's structure and ground state.", "r²SCAN can give a metal moments that are too large, or that the real one lacks, and can choose the wrong order."], "values": {"surface_energy_J_per_m2": 0.61, "work_function_eV": 3.29, "tensile_surface_stress_averaged_over_directions_N_per_m": 0.2, "outer_atoms_move_out_from_slab_middle_A": {"In": -0.21}}, "structure": {"cell": {"a": 7.467, "c": 9.16}, "sites": [["Sr", "3e", 0.5, 0, 0], ["Sr", "6i", 0.1735, 0.8265, 0.3228], ["In", "1a", 0, 0, 0], ["In", "2d", "1/3", "2/3", 0.6641], ["O", "2d", "1/3", "2/3", 0.1649]], "relaxed_in": "r²SCAN", "starting_structure": "a calculated one from the Alexandria database", "slab": {"atoms": 28, "thickness_A": 18.3, "surface_cell": {"a": 7.47, "b": 7.47, "gamma": 120.0}}}, "ground_state": {"method": "r²SCAN", "program": "dft", "energy_above_hull_meV_per_atom": 29, "magnetic_order": "antiferromagnetic"}, "run_times": {"this_property": ["The learned potential PET-OMat, first guess at the structure, which DFT may not use (28 atoms): 8 s on 4 vCPUs (AMD EPYC).", "The learned potential PET-OMat, screening and relaxations of candidate slabs, 4 runs: from 92 s (at most 96 atoms, 1 face) to 6.3 min (at most 96 atoms, 10 faces) on 16 vCPUs (AMD EPYC), summing to 14 min.", "r²SCAN relaxation in a fixed cell, 3 runs (spin-polarised, cell with vacuum): from 2.2 min (28 atoms, 25 k-points, 4 steps) to 8.2 min (56 atoms, 10 k-points, 4 steps) on 16 vCPUs (Intel Xeon), summing to 17 min.", "r²SCAN single point, 4 runs (spin-polarised): from 2.7 min (28 atoms, 64 k-points, cell with vacuum) to 11 min (56 atoms, 24 k-points, cell with vacuum) on 16 vCPUs (Intel Xeon), summing to 29 min.", "r²SCAN single point, 2 runs (28 atoms, spin-polarised): 5 s (256 k-points) and 11 s (264 k-points) on one H100 GPU.", "Together these used 16 vCPU-hours and 16 s of an H100.", "These runs were for 3 cuts of its faces together."]}}